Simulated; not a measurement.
{"formula": "Sc2ZrZn2", "space_group": "Cmcm", "property": "Bader charges", "method": {"name": "r²SCAN, with Bader's analysis of the density", "program": "our DFT code", "known_error": "In our tests on over 100 crystals, our DFT code's and VASP's mean charges of an element differed by 0.01 e in the median, and by about 0.3 e at most, in perchlorates, where our DFT code's match a calculation with all the electrons."}, "notes": ["Sites are numbered by element in the order of the structure's list, and are given only where an element's atoms differ by 0.05 e or more.", "A Bader charge is not an oxidation state: in a salt it's usually smaller, and in an alloy it also counts how the atoms share the space.", "Our own script averages the atoms' charges, and gives any maximum of the density on a bond between two like atoms of a non-metal or metalloid to those atoms.", "Electrons between the atoms, as in an electride, count as an atom's unless the density has a maximum there."], "caution": "The crystal's structure or ground state is in some doubt; see the notes after the results.", "values": {"mean_charges_e": {"Sc": 1.22, "Zr": 0.42, "Zn": -1.43}, "charges_of_unlike_sites_e": {"Sc1": 1.44, "Sc2": 1.01, "Zn1": -1.35, "Zn2": -1.52}, "mean_basin_volumes_Å3": {"Sc": 13.5, "Zr": 22.4, "Zn": 24.0}}, "structure": {"cell": {"a": 3.337, "b": 24.52, "c": 4.764}, "sites": [["Sc", "4c", 0, 0.0466, 0.25], ["Sc", "4c", 0, 0.2353, 0.25], ["Zr", "4c", 0, 0.8531, 0.25], ["Zn", "4c", 0, 0.4506, 0.25], ["Zn", "4c", 0, 0.6417, 0.25]], "relaxed_in": "r²SCAN", "starting_structure": "a calculated one from the Alexandria database"}, "ground_state": {"method": "r²SCAN", "program": "our DFT code", "energy_above_hull_meV_per_atom": 53, "magnetic_order": "ferromagnetic", "kind_of_order_is_decided_in_this_method": false}, "notes_on_the_results": {"notes": ["The remaining notes are on the crystal's structure and ground state.", "The magnetic order is undecided, since the lowest states are too close to rank with confidence. DFT often gives a metal weak moments that the real one lacks, so this one's may not be real."]}, "run_times": {"this_property": ["Our DFT code, r²SCAN single point with Bader charges (10 atoms, 540 k-points, spin-polarised): 43 s on 16 vCPUs (AMD EPYC)."]}}